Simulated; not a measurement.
{"series": "Loss of I from ZrIₙCp₄₋ₙ as a radical, in the gas", "what_changes": "the number of I ligands, n", "about": "These values are gathered from the members' own records, and the series may have further members that aren't given here. A pair of members is compared in the methods that have both. The methods disagree on it if two put it in opposite orders, each by more than any stated margin, and it's otherwise too close to tell if one is within that margin. Signs are counted likewise. A percentage is null where the mean size is within the margin. Agreement between methods doesn't show that they're right.", "quantities": [{"quantity": "the reaction's enthalpy at 298 K, in kJ/mol", "methods_and_checks": ["Single points, in Gaussian bases, on PBE0-D3(BJ) structures, with shared vibrational and spin–orbit terms. CCSD(T) is in a triple-zeta basis, with MP2's correction to quadruple zeta. A member may never have been made. The check that follows covers only the members that are marked as within it. On 30 measured transition metals' bond enthalpies (nearly all to F, Cl or methyl, and none of them to Zr or Hf), ωB97M-V is off by a mean of 18 kJ/mol (4.8%), and passes the marks that were set beforehand."], "members": [{"member": "ZrCp2I2", "ωB97M-V": 269.8, "PBE0-D3(BJ)": 281.8, "r²SCAN-D4": 277.2, "ωB97M(2)": 291.2, "CCSD(T)": 290.0}, {"member": "ZrCpI3", "ωB97M-V": 293.4, "PBE0-D3(BJ)": 310.5, "r²SCAN-D4": 308.7, "ωB97M(2)": 316.5, "CCSD(T)": 315.8}, {"member": "ZrI4", "ωB97M-V": 305.9, "PBE0-D3(BJ)": 327.2, "r²SCAN-D4": 328.3, "ωB97M(2)": 331.2, "CCSD(T)": 330.3}], "agreement": {"margin": 4.0, "all methods": {"on_each_member's_sign": {"agree": 3, "disagree": 0}, "on_each_pair's_order": {"agree": 3, "disagree": 0}}, "PBE0-D3(BJ) against ωB97M-V": {"on_each_member's_sign": {"agree": 3, "disagree": 0}, "on_each_pair's_order": {"agree": 3, "disagree": 0}, "mean_difference": 16.8, "mean_absolute_difference_as_percent_of_the_mean_size": 5.8, "mean_absolute_difference_in_changes_between_members_as_percent_of_their_mean_size": 25.8}, "r²SCAN-D4 against ωB97M-V": {"on_each_member's_sign": {"agree": 3, "disagree": 0}, "on_each_pair's_order": {"agree": 3, "disagree": 0}, "mean_difference": 15.0, "mean_absolute_difference_as_percent_of_the_mean_size": 5.2, "mean_absolute_difference_in_changes_between_members_as_percent_of_their_mean_size": 41.6}, "ωB97M(2) against ωB97M-V": {"on_each_member's_sign": {"agree": 3, "disagree": 0}, "on_each_pair's_order": {"agree": 3, "disagree": 0}, "mean_difference": 23.3, "mean_absolute_difference_as_percent_of_the_mean_size": 8.0, "mean_absolute_difference_in_changes_between_members_as_percent_of_their_mean_size": 10.8}, "CCSD(T) against ωB97M-V": {"on_each_member's_sign": {"agree": 3, "disagree": 0}, "on_each_pair's_order": {"agree": 3, "disagree": 0}, "mean_difference": 22.3, "mean_absolute_difference_as_percent_of_the_mean_size": 7.7, "mean_absolute_difference_in_changes_between_members_as_percent_of_their_mean_size": 11.6}}}, {"quantity": "the length of the bond that breaks, in Å", "methods_and_checks": ["Relaxed in PBE0-D3(BJ), in the DFT code. On 33 measured gas-phase bond lengths, PBE0-D3(BJ) is off by a mean of 0.009 Å (0.5%), and passes the marks that were set beforehand."], "members": [{"member": "ZrCp2I2", "PBE0-D3(BJ)": 2.815}, {"member": "ZrCpI3", "PBE0-D3(BJ)": 2.725}, {"member": "ZrI4", "PBE0-D3(BJ)": 2.676}]}]}